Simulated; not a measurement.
{"formula": "LaHfP2", "space_group": "R-3m", "property": "relaxed structure and formation energy", "method": {"name": "r²SCAN", "program": "dft", "known_error": "On compounds other than oxides and halides in our tests, it missed measured formation enthalpies by 0.06 eV per atom and volumes by 1.6% on average. Its competing phases and elements may have used any of our builds. Put on one zero, their energies agreed within 0.13 meV per atom in nine of ten, but about one magnetic run in fifty ended in another state."}, "notes": ["A learned potential took the relaxation's first steps, and DFT finished it. No distortion of lower symmetry was looked for, except any that an order of spins or orbitals brings, so the crystal may be unstable against one.", "The values with spin–orbit coupling rest on a further run, with no atom moved. All the others leave it out.", "The hull is built from a list of measured and predicted phases of these elements, in the same method. Most of those were relaxed by a learned potential and then loosely by DFT, which in a few left the potential's cell as it was.", "In our tests the cohesive energies of 22 transition metals missed by 0.4 eV per atom on average, and a compound carries its elements' errors in proportion.", "The states at the Fermi level are averaged over about 0.1 eV.", "The formation energy is relative to double hcp La, hcp Hf and black P (measured enthalpies usually start from red P or else from white P, which lies higher).", "Our list of phases has no other structure of this formula, so none was compared."], "structure": {"cell": {"a": 3.925, "c": 19.833}, "sites": [["La", "3a", 0, 0, 0], ["Hf", "3b", 0, 0, 0.5], ["P", "6c", 0, 0, 0.2382]], "relaxed_in": "r²SCAN", "before_relaxation": {"source": "a calculated one from the Alexandria database", "space_group": "R-3m", "cell": {"a": 3.92, "c": 19.814}, "sites": [["La", "3a", 0, 0, 0], ["Hf", "3b", 0, 0, 0.5], ["P", "6c", 0, 0, 0.2386]]}}, "values": {"formation_energy_eV_per_atom": -1.604, "energy_above_hull_meV_per_atom": 26, "cohesive_energy_eV_per_atom": 5.87, "band_gap_eV": 0.0, "states_at_fermi_level_per_eV_per_atom": 0.36, "unenhanced_sommerfeld_coefficient_mJ_per_K2_per_mol_of_atoms": 0.86, "density_g_per_cm3": 7.14, "volume_Å3_per_atom": 22.05, "magnetic_order": "none", "formation_energy_with_spin_orbit_eV_per_atom": -1.601, "band_gap_with_spin_orbit_eV": 0.0, "states_at_fermi_level_with_spin_orbit_per_eV_per_atom": 0.37, "dimensions_of_bonding": 3, "is_polar": false, "nearest_neighbours_Å": {"Hf–P": 2.67, "La–P": 2.95}, "neighbours": {"La": "6 P at 2.95 Å and 6 La at 3.93 Å [LaP₆ octahedron, angles 83 to 97°]", "Hf": "6 P at 2.67 Å [HfP₆ octahedron, angles 86 to 94°]", "P": "3 Hf at 2.67 Å and 3 La at 2.95 Å"}, "shortest_distances_of_other_pairs_Å": {"Hf–Hf": 3.93}, "lowest_mixture_of_other_formulas": [{"formula": "HfP", "space_group": "P6_3/mmc", "share_of_atoms": 0.5, "formation_energy_eV_per_atom": -1.437, "structure_is_from": "the Materials Project"}, {"formula": "LaP", "space_group": "Fm-3m", "share_of_atoms": 0.5, "formation_energy_eV_per_atom": -1.823, "structure_is_from": "the Materials Project"}], "energy_above_that_mixture_meV_per_atom": 26}, "notes_on_the_results": {"notes": ["Through its 6 P, La shares edges with 6 La and 6 Hf, and corners with 6 Hf. Through its 6 P, Hf shares edges with 6 La and 6 Hf, and corners with 6 La.", "No lower state came from starting with parallel spins."]}, "run_times": {"relaxation_and_ground_state": ["The learned potential PET-MAD, first guess at the structure, which DFT may not use (4 atoms): 21 s on 4 vCPUs (AMD EPYC).", "r²SCAN single point, 4 runs (4 atoms): from 5 s (392 k-points, light settings) to 9 s (392 k-points, spin-polarised, light settings) on 4 vCPUs (AMD EPYC), summing to 29 s.", "r²SCAN relaxation (4 atoms, 500 k-points, 5 steps): 13 s on 4 vCPUs (AMD EPYC).", "r²SCAN relaxation (4 atoms, 2,916 k-points, 4 steps): 16 s on 16 vCPUs (AMD EPYC).", "r²SCAN single point with band energies (4 atoms, 500 k-points, bands at 266 k-points): 14 s on 4 vCPUs (AMD EPYC).", "r²SCAN single point with density of states (4 atoms, 1,728 k-points): 15 s on 4 vCPUs (AMD EPYC).", "r²SCAN+SOC single point with density of states (4 atoms, 1,728 k-points): 19 s on 16 vCPUs (AMD EPYC).", "Together these used 15 vCPU-minutes."]}}